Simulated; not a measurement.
{"material": "IrSn on In₂AsP(001)", "family": "metallic compounds on III–V and II–VI semiconductors", "design": {"semiconductor": "In2AsP", "face": "(001)", "contact": "IrSn"}, "name": "IrSn on In₂AsP(001)", "semiconductor": "In2AsP", "semiconductor_face": "(001)", "contact": "IrSn", "contact_structure": "relaxed from COD 1522618", "contact_space_group": "P6_3/mmc", "spin": "none, so any magnetic order is left out", "terminating_element": null, "segregated_element": null, "method": "Periodic cells of alternating semiconductor and contact, each with two interfaces and its own orientation of the contact, which takes the strain. The learned potential PET-MAD chose each cell's endings and arrangement. Our DFT code then relaxed all but the semiconductor's middle in r²SCAN (PAW, 480 eV). A barrier joins r²SCAN's Fermi level to the bulk's HSE06 band edges through the electrostatic potential in that middle, with spin–orbit coupling in the valence edge. It and the interface energy are means of the cell's two interfaces. The interface energy is against the bulk semiconductor and the strained contact, whose strain energy is the learned potential's, at the chemical potentials given, which are in the middle of any range that is left free, and against the pure element for any added atoms. That with no reservoir has each cell at the potentials that favour it least, of those that the two crystals allow with the difference between the two mixed elements held as given. A relaxation has settled once its forces are under 0.12 eV/Å and the next step promises under 0.03 eV, or once they are under 0.35 eV/Å and two steps have gained under 0.03 eV.", "check_against_measurements": {"summary": "This method failed its comparison with measurements on such contacts. Against 47 published barriers of cleanly laid contacts on III–V crystals, nearly all pure metals and two on an antimony-covered face, it was 0.30 eV off (root mean square), and 0.19 eV too low on average. The difference between two contacts on one crystal was 0.22 eV off, which is worse than the 0.17 eV of predicting none, though the difference between two semiconductors under one metal did beat that. These compounds, the ordered alloys and interface energies are unchecked. So these values are this method's, and aren't known to be a real contact's.", "properties": {}}, "notes": ["arsenic's chemical potential is against its layers as r²SCAN relaxed them, which lie much further apart than in grey arsenic", "every interface is clean and at 0 K; the search lets the outer 3 to 4 Å of each crystal mix, which for a reactive metal can take up most or all of the contact, as that may be only 11 Å thick", "the search is short and can miss the lowest arrangement, and the barriers have no image lowering or band bending", "the k-mesh is shifted to leave out the zone's centre, so states at a band's very edge aren't sampled; a negative barrier means that the Fermi level lies in the band, and its size is rough", "VASP supplied the band edges' small steps from the k-mesh to the true extrema, and the spin–orbit shift", "the two mixed elements' chemical potentials differ as the energies of formation of InAs and InP do, or as nearly as the contact allows", "In₂AsP is an ordered crystal, which stands for the alloy with equal parts"], "caution": "Some of these results are doubtful; see the notes after them.", "electron_barrier_eV": -0.01, "hole_barrier_eV": 0.76, "hse06_band_gap_eV": 0.75, "interface_energy_J_per_m2": 0.82, "interface_energy_with_no_reservoir_J_per_m2": 0.99, "values_are": "means over the cells", "cells_without_a_result": 0, "barrier_standard_error_eV": 0.1, "barrier_standard_error_is": "from the 0.14 eV by which such a contact's cells usually scatter", "chemical_potentials_against_the_elements_eV": {"In": -0.37, "As": -0.39, "P": -0.37, "Ir": -0.32, "Sn": -0.32}, "cells": [{"contact_face": "(10-10)", "contact_strains_percent": [1.1, -4.8], "area_angstrom2": 108.3, "formula": "As29In55Ir39P30Sn41", "electron_barrier_eV": 0.02, "hole_barrier_eV": 0.73, "interface_energy_J_per_m2": 0.85, "k_mesh": [4, 2, 1], "largest_force_eV_per_angstrom": 0.119, "relaxation_settled": true, "thickest_mixed_layer_angstrom": 1.2, "contact_atoms": 80, "contact_atoms_over_3.6_angstrom_from_the_semiconductors": 55, "structure_from_the_learned_potential": {"lattice_angstrom": [[8.495, 4.248, 0.0], [-8.495, 8.496, 0.0], [-0.511, -3.866, 43.063]], "species": ["Sn", "Sn", "Sn", "Sn", "Sn", "Sn", "Sn", "Sn", "Sn", "Sn", "P", "Ir", "Ir", "Ir", "Ir", "Ir", "Ir", "P", "Ir", "P", "In", "Sn", "P", "Ir", "P", "Ir", "P", "In", "In", "In", "In", "In", "In", "As", "As", "As", "As", "As", "As", "In", "In", "In", "In", "In", "In", "P", "P", "P", "P", "P", "P", "In", "In", "In", "In", "In", "In", "As", "As", "As", "As", "As", "As", "In", "In", "In", "In", "In", "In", "P", "P", "P", "P", "P", "P", "In", "In", "In", "In", "In", "In", "As", "As", "As", "As", "As", "As", "In", "In", "In", "In", "In", "In", "P", "P", "P", "P", "P", "P", "In", "In", "In", "In", "In", "In", "As", "As", "As", "As", "As", "As", "In", "In", "In", "In", "In", "In", "P", "P", "P", "P", "P", "P", "In", "In", "In", "In", "In", "In", "As", "As", "As", "As", "As", "Sn", "Sn", "Sn", "Sn", "Sn", "Sn", "Sn", "Sn", "Sn", "Sn", "Ir", "Ir", "Ir", "Ir", "Ir", "Ir", "Ir", "Ir", "Ir", "Ir", "Sn", "Sn", "Sn", "Sn", "Sn", "Sn", "Sn", "Sn", "Sn", "Sn", "Ir", "Ir", "Ir", "Ir", "Ir", "Ir", "Ir", "Ir", "Ir", "Ir", "Sn", "Sn", "Sn", "Sn", "Sn", "Sn", "Sn", "Sn", "Sn", "Sn", "Ir", "Ir", "Ir", "Ir", "Ir", "Ir", "Ir", "Ir", "Ir", "Ir"], "cartesian_positions_angstrom": [[-2.955, 9.936, -17.795], [0.487, 3.991, -17.367], [2.065, 7.483, -17.439], [-4.738, 6.729, -17.209], [7.216, 4.962, -17.244], [0.215, 10.101, -16.547], [-1.309, 6.763, -16.493], [2.253, 1.275, -16.304], [-3.071, 3.95, -16.256], [3.836, 4.448, -16.223], [-3.102, 9.37, -15.267], [1.326, 3.48, -14.935], [0.676, 7.783, -15.045], [3.272, 6.788, -14.955], [5.996, 6.025, -14.88], [0.06, 0.669, -14.776], [-4.606, 7.667, -14.654], [1.324, 5.684, -14.366], [3.927, 2.332, -14.387], [-6.788, 7.804, -14.202], [2.701, 9.373, -14.193], [6.316, 3.423, -14.176], [-0.597, 2.735, -14.073], [-1.824, 7.894, -14.191], [-3.042, 5.983, -14.079], [0.075, 10.521, -14.001], [4.524, 6.257, -13.152], [0.103, 4.562, -12.176], [-4.297, 9.062, -12.23], [3.979, 3.921, -12.128], [-0.068, 8.615, -12.115], [-4.02, 4.269, -11.929], [0.003, 12.118, -11.782], [-2.213, 8.552, -10.565], [2.128, 8.466, -10.579], [6.254, 4.211, -10.558], [-6.297, 8.478, -10.51], [-1.927, 4.339, -10.446], [2.051, 4.203, -10.43], [2.13, 6.382, -8.952], [-6.355, 6.33, -8.961], [-2.128, 10.631, -8.938], [-2.103, 2.105, -8.987], [-2.135, 6.467, -8.939], [2.099, 2.062, -8.916], [4.247, 6.372, -7.501], [-4.247, 6.372, -7.501], [0.0, 10.62, -7.501], [0.0, 2.124, -7.501], [0.0, 6.372, -7.501], [4.247, 2.124, -7.501], [-4.247, 4.248, -6.048], [-4.247, 8.496, -6.048], [0.0, 0.0, -6.048], [0.0, 4.248, -6.048], [0.0, 8.496, -6.048], [4.247, 4.248, -6.048], [2.124, 8.496, -4.501], [-6.371, 8.496, -4.501], [6.371, 4.248, -4.501], [-2.124, 4.248, -4.501], [-2.124, 8.496, -4.501], [2.124, 4.248, -4.501], [2.124, 6.372, -2.952], [-6.371, 6.372, -2.952], [-2.124, 10.62, -2.952], [-2.124, 2.124, -2.952], [-2.124, 6.372, -2.952], [2.124, 2.124, -2.952], [4.247, 6.372, -1.5], [-4.247, 6.372, -1.5], [0.0, 10.62, -1.5], [0.0, 2.124, -1.5], [0.0, 6.372, -1.5], [4.247, 2.124, -1.5], [-4.247, 4.248, -0.047], [-4.247, 8.496, -0.047], [0.0, 0.0, -0.047], [0.0, 4.248, -0.047], [0.0, 8.496, -0.047], [4.247, 4.248, -0.047], [2.124, 8.496, 1.5], [-6.371, 8.496, 1.5], [6.371, 4.248, 1.5], [-2.124, 4.248, 1.5], [-2.124, 8.496, 1.5], [2.124, 4.248, 1.5], [2.124, 6.372, 3.048], [-6.371, 6.372, 3.048], [-2.124, 10.62, 3.048], [-2.124, 2.124, 3.048], [-2.124, 6.372, 3.048], [2.124, 2.124, 3.048], [4.247, 6.372, 4.501], [-4.247, 6.372, 4.501], [0.0, 10.62, 4.501], [0.0, 2.124, 4.501], [0.0, 6.372, 4.501], [4.247, 2.124, 4.501], [-4.247, 4.248, 5.954], [-4.247, 8.496, 5.954], [0.0, 0.0, 5.954], [0.0, 4.248, 5.954], [0.0, 8.496, 5.954], [4.247, 4.248, 5.954], [2.124, 8.496, 7.501], [-6.371, 8.496, 7.501], [6.371, 4.248, 7.501], [-2.124, 4.248, 7.501], [-2.124, 8.496, 7.501], [2.124, 4.248, 7.501], [2.157, 6.383, 9.067], [-6.3, 6.36, 9.07], [-2.09, 10.61, 9.023], [-2.198, 2.106, 9.04], [-2.166, 6.39, 9.033], [2.08, 2.135, 9.001], [4.224, 2.144, 10.406], [-0.034, 2.122, 10.43], [-0.022, 6.305, 10.442], [0.036, 10.54, 10.498], [4.237, 6.429, 10.629], [-4.203, 6.353, 10.636], [8.436, 4.239, 11.809], [0.007, 8.361, 11.902], [-4.341, 8.6, 11.917], [4.162, 4.188, 11.919], [-0.527, 4.222, 11.907], [-3.431, 4.253, 12.068], [1.788, 3.894, 13.233], [-2.115, 8.991, 13.36], [6.332, 4.545, 13.437], [-6.498, 8.364, 13.501], [1.87, 7.997, 13.819], [-4.183, 4.689, 14.849], [1.155, 1.958, 14.956], [-1.331, 11.037, 14.973], [2.35, 5.633, 15.057], [-2.807, 7.266, 15.172], [5.896, 5.703, 15.887], [-6.122, 7.439, 16.029], [-0.929, 4.907, 16.126], [0.757, 8.282, 16.186], [4.191, 2.292, 16.279], [-0.458, 2.48, 17.026], [3.751, 4.786, 17.121], [0.225, 10.646, 17.104], [-3.1, 3.744, 17.114], [-3.97, 8.355, 17.302], [2.961, 9.4, 17.191], [-1.357, 7.246, 17.397], [1.134, 5.925, 17.396], [6.279, 3.464, 17.336], [2.054, 1.248, 17.372], [-0.068, 0.206, 18.567], [1.639, 3.598, 18.572], [-3.43, 6.035, 18.625], [3.304, 7.063, 18.526], [-1.901, 9.59, 18.564], [-5.179, 9.078, 19.676], [4.905, 4.086, 19.552], [-0.139, 6.569, 19.724], [-1.726, 3.14, 19.433], [1.542, 9.993, 19.431], [0.31, 4.189, 20.876], [2.036, 7.704, 20.789], [-3.083, 10.26, 20.896], [-4.829, 6.689, 20.85], [7.106, 5.051, 20.793], [2.867, 2.954, 20.892], [4.605, 6.437, 20.793], [-0.543, 8.99, 20.805], [-2.243, 5.401, 20.929], [-7.346, 7.979, 20.87], [0.764, 1.829, 22.101], [2.474, 5.34, 22.072], [-2.692, 7.853, 22.054], [-4.393, 4.42, 22.163], [-0.98, 11.268, 22.222], [4.146, 2.438, 23.224], [5.841, 5.611, 23.042], [0.717, 8.28, 23.03], [-0.92, 4.829, 23.225], [-6.04, 7.424, 23.181], [1.232, 6.04, 24.408], [2.778, 9.271, 24.415], [6.257, 3.44, 24.575], [-3.906, 8.564, 24.461], [-0.54, 2.396, 24.359], [3.729, 4.818, 24.479], [-3.122, 3.613, 24.37], [0.309, 10.522, 24.442], [-1.353, 7.313, 24.389], [2.059, 1.256, 24.454]]}, "structure_relaxed_in_r2scan": {"lattice_angstrom": [[8.495, 4.248, 0.0], [-8.495, 8.496, 0.0], [-0.533, -3.874, 43.038]], "species": ["Sn", "Sn", "Sn", "Sn", "Sn", "Sn", "Sn", "Sn", "Sn", "Sn", "P", "Ir", "Ir", "Ir", "Ir", "Ir", "Ir", "P", "Ir", "P", "In", "Sn", "P", "Ir", "P", "Ir", "P", "In", "In", "In", "In", "In", "In", "As", "As", "As", "As", "As", "As", "In", "In", "In", "In", "In", "In", "P", "P", "P", "P", "P", "P", "In", "In", "In", "In", "In", "In", "As", "As", "As", "As", "As", "As", "In", "In", "In", "In", "In", "In", "P", "P", "P", "P", "P", "P", "In", "In", "In", "In", "In", "In", "As", "As", "As", "As", "As", "As", "In", "In", "In", "In", "In", "In", "P", "P", "P", "P", "P", "P", "In", "In", "In", "In", "In", "In", "As", "As", "As", "As", "As", "As", "In", "In", "In", "In", "In", "In", "P", "P", "P", "P", "P", "P", "In", "In", "In", "In", "In", "In", "As", "As", "As", "As", "As", "Sn", "Sn", "Sn", "Sn", "Sn", "Sn", "Sn", "Sn", "Sn", "Sn", "Ir", "Ir", "Ir", "Ir", "Ir", "Ir", "Ir", "Ir", "Ir", "Ir", "Sn", "Sn", "Sn", "Sn", "Sn", "Sn", "Sn", "Sn", "Sn", "Sn", "Ir", "Ir", "Ir", "Ir", "Ir", "Ir", "Ir", "Ir", "Ir", "Ir", "Sn", "Sn", "Sn", "Sn", "Sn", "Sn", "Sn", "Sn", "Sn", "Sn", "Ir", "Ir", "Ir", "Ir", "Ir", "Ir", "Ir", "Ir", "Ir", "Ir"], "cartesian_positions_angstrom": [[-2.962, 9.932, -17.811], [0.504, 4.005, -17.407], [2.119, 7.505, -17.451], [-4.736, 6.745, -17.226], [7.225, 4.991, -17.236], [0.243, 10.073, -16.571], [-1.283, 6.708, -16.442], [2.225, 1.263, -16.312], [-3.07, 3.915, -16.262], [3.885, 4.446, -16.238], [-3.171, 9.364, -15.279], [1.326, 3.495, -14.966], [0.692, 7.798, -15.023], [3.264, 6.75, -14.988], [6.018, 5.988, -14.884], [0.103, 0.667, -14.652], [-4.564, 7.607, -14.64], [1.318, 5.684, -14.39], [3.865, 2.316, -14.38], [-6.764, 7.719, -14.264], [2.737, 9.317, -14.123], [6.274, 3.41, -14.184], [-0.593, 2.763, -14.073], [-1.844, 7.988, -14.161], [-2.926, 5.964, -14.101], [0.017, 10.508, -14.045], [4.523, 6.238, -13.153], [0.086, 4.528, -12.197], [-4.298, 9.028, -12.254], [3.96, 3.936, -12.145], [-0.058, 8.649, -12.129], [-4.009, 4.218, -11.923], [-0.002, 12.215, -11.87], [-2.217, 8.551, -10.576], [2.125, 8.462, -10.578], [6.252, 4.242, -10.571], [-6.302, 8.478, -10.534], [-1.931, 4.352, -10.42], [2.034, 4.198, -10.428], [2.13, 6.373, -8.957], [-6.359, 6.336, -8.974], [-2.122, 10.653, -8.965], [-2.106, 2.111, -8.985], [-2.135, 6.477, -8.937], [2.099, 2.058, -8.928], [4.247, 6.372, -7.501], [-4.247, 6.372, -7.501], [0.0, 10.62, -7.501], [0.0, 2.124, -7.501], [0.0, 6.372, -7.501], [4.247, 2.124, -7.501], [-4.247, 4.248, -6.048], [-4.247, 8.496, -6.048], [0.0, 0.0, -6.048], [0.0, 4.248, -6.048], [0.0, 8.496, -6.048], [4.247, 4.248, -6.048], [2.124, 8.496, -4.501], [-6.371, 8.496, -4.501], [6.371, 4.248, -4.501], [-2.124, 4.248, -4.501], [-2.124, 8.496, -4.501], [2.124, 4.248, -4.501], [2.124, 6.372, -2.952], [-6.371, 6.372, -2.952], [-2.124, 10.62, -2.952], [-2.124, 2.124, -2.952], [-2.124, 6.372, -2.952], [2.124, 2.124, -2.952], [4.247, 6.372, -1.5], [-4.247, 6.372, -1.5], [0.0, 10.62, -1.5], [0.0, 2.124, -1.5], [0.0, 6.372, -1.5], [4.247, 2.124, -1.5], [-4.247, 4.248, -0.047], [-4.247, 8.496, -0.047], [0.0, 0.0, -0.047], [0.0, 4.248, -0.047], [0.0, 8.496, -0.047], [4.247, 4.248, -0.047], [2.124, 8.496, 1.5], [-6.371, 8.496, 1.5], [6.371, 4.248, 1.5], [-2.124, 4.248, 1.5], [-2.124, 8.496, 1.5], [2.124, 4.248, 1.5], [2.124, 6.372, 3.048], [-6.371, 6.372, 3.048], [-2.124, 10.62, 3.048], [-2.124, 2.124, 3.048], [-2.124, 6.372, 3.048], [2.124, 2.124, 3.048], [4.247, 6.372, 4.501], [-4.247, 6.372, 4.501], [0.0, 10.62, 4.501], [0.0, 2.124, 4.501], [0.0, 6.372, 4.501], [4.247, 2.124, 4.501], [-4.247, 4.248, 5.954], [-4.247, 8.496, 5.954], [0.0, 0.0, 5.954], [0.0, 4.248, 5.954], [0.0, 8.496, 5.954], [4.247, 4.248, 5.954], [2.124, 8.496, 7.501], [-6.371, 8.496, 7.501], [6.371, 4.248, 7.501], [-2.124, 4.248, 7.501], [-2.124, 8.496, 7.501], [2.124, 4.248, 7.501], [2.168, 6.387, 9.08], [-6.292, 6.36, 9.089], [-2.09, 10.608, 9.033], [-2.189, 2.103, 9.058], [-2.165, 6.393, 9.051], [2.09, 2.132, 9.009], [4.229, 2.147, 10.413], [-0.018, 2.119, 10.43], [-0.009, 6.32, 10.437], [0.034, 10.548, 10.499], [4.244, 6.436, 10.636], [-4.195, 6.355, 10.653], [8.426, 4.241, 11.824], [-0.006, 8.372, 11.916], [-4.341, 8.608, 11.949], [4.17, 4.194, 11.936], [-0.507, 4.232, 11.905], [-3.398, 4.252, 12.105], [1.8, 3.88, 13.249], [-2.12, 9.007, 13.389], [6.327, 4.57, 13.46], [-6.505, 8.353, 13.523], [1.843, 7.967, 13.838], [-4.197, 4.656, 14.868], [1.128, 1.957, 14.974], [-1.307, 11.042, 14.989], [2.344, 5.614, 15.079], [-2.813, 7.262, 15.182], [5.906, 5.705, 15.941], [-6.141, 7.444, 16.067], [-0.94, 4.902, 16.14], [0.743, 8.288, 16.196], [4.175, 2.303, 16.263], [-0.448, 2.489, 17.056], [3.748, 4.789, 17.138], [0.217, 10.638, 17.13], [-3.098, 3.743, 17.16], [-3.981, 8.357, 17.308], [2.957, 9.396, 17.192], [-1.356, 7.247, 17.4], [1.132, 5.944, 17.4], [6.273, 3.452, 17.336], [2.058, 1.252, 17.38], [-0.067, 0.202, 18.551], [1.644, 3.611, 18.554], [-3.439, 6.05, 18.618], [3.293, 7.058, 18.534], [-1.904, 9.579, 18.552], [-5.163, 9.078, 19.687], [4.883, 4.099, 19.557], [-0.144, 6.582, 19.726], [-1.698, 3.122, 19.443], [1.538, 10.005, 19.431], [0.324, 4.211, 20.863], [2.04, 7.714, 20.783], [-3.069, 10.278, 20.872], [-4.83, 6.688, 20.834], [7.102, 5.022, 20.781], [2.85, 2.951, 20.872], [4.625, 6.457, 20.785], [-0.554, 8.998, 20.796], [-2.25, 5.395, 20.901], [-7.339, 8.008, 20.866], [0.755, 1.847, 22.088], [2.487, 5.35, 22.036], [-2.703, 7.848, 22.021], [-4.388, 4.429, 22.164], [-0.971, 11.264, 22.205], [4.137, 2.432, 23.192], [5.872, 5.633, 23.016], [0.689, 8.263, 23.002], [-0.939, 4.848, 23.197], [-6.047, 7.434, 23.161], [1.234, 6.036, 24.382], [2.742, 9.279, 24.382], [6.243, 3.452, 24.527], [-3.905, 8.551, 24.435], [-0.524, 2.445, 24.35], [3.749, 4.848, 24.445], [-3.116, 3.595, 24.379], [0.294, 10.511, 24.421], [-1.372, 7.33, 24.403], [2.062, 1.266, 24.446]]}}, {"contact_face": "(10-10)", "contact_strains_percent": [6.6, 0.4], "area_angstrom2": 72.2, "formula": "As18In36Ir18P19Sn22", "electron_barrier_eV": -0.04, "hole_barrier_eV": 0.79, "interface_energy_J_per_m2": 0.79, "k_mesh": [4, 2, 1], "largest_force_eV_per_angstrom": 0.117, "relaxation_settled": true, "thickest_mixed_layer_angstrom": 1.6, "contact_atoms": 40, "contact_atoms_over_3.6_angstrom_from_the_semiconductors": 23, "structure_from_the_learned_potential": {"lattice_angstrom": [[4.247, 4.248, 0.0], [-8.495, 8.496, 0.0], [-1.716, 2.545, 39.488]], "species": ["Ir", "Ir", "Ir", "Ir", "Ir", "Ir", "P", "Sn", "Sn", "P", "Sn", "Sn", "P", "In", "In", "In", "In", "As", "As", "As", "As", "In", "In", "In", "In", "P", "P", "P", "P", "In", "In", "In", "In", "As", "As", "As", "As", "In", "In", "In", "In", "P", "P", "P", "P", "In", "In", "In", "In", "As", "As", "As", "As", "In", "In", "In", "In", "P", "P", "P", "P", "In", "In", "In", "In", "As", "As", "As", "As", "In", "In", "In", "In", "P", "P", "P", "P", "In", "In", "In", "In", "As", "As", "Sn", "Sn", "Sn", "Sn", "Sn", "Sn", "Ir", "Ir", "Ir", "Ir", "Ir", "Ir", "Sn", "Sn", "Sn", "Sn", "Sn", "Sn", "Ir", "Ir", "Ir", "Ir", "Ir", "Ir", "Sn", "Sn", "Sn", "Sn", "Sn", "Sn"], "cartesian_positions_angstrom": [[-7.178, 8.351, -16.242], [-5.069, 10.541, -16.206], [0.398, 5.03, -16.091], [-1.751, 3.099, -16.064], [-4.095, 5.554, -16.007], [-2.086, 7.629, -15.961], [-1.844, 5.334, -15.557], [0.85, 2.384, -15.356], [-4.703, 8.068, -15.148], [-1.376, 9.178, -14.364], [-3.483, 11.04, -14.119], [1.326, 6.186, -13.864], [-0.403, 2.075, -13.134], [-4.244, 8.51, -12.272], [-0.06, 8.19, -12.259], [0.025, 4.315, -11.942], [-8.406, 8.414, -11.837], [-2.147, 8.461, -10.628], [-2.224, 4.372, -10.565], [-6.204, 8.501, -10.469], [2.149, 4.213, -10.396], [-2.145, 6.425, -8.942], [-2.108, 10.574, -8.979], [2.124, 2.095, -8.886], [2.127, 6.454, -8.982], [0.0, 6.372, -7.501], [-4.247, 6.372, -7.501], [-4.247, 10.62, -7.501], [0.0, 2.124, -7.501], [0.0, 8.496, -6.048], [-4.247, 8.496, -6.048], [0.0, 0.0, -6.048], [0.0, 4.248, -6.048], [-2.124, 8.496, -4.501], [-6.371, 8.496, -4.501], [2.124, 4.248, -4.501], [-2.124, 4.248, -4.501], [-2.124, 6.372, -2.952], [-2.124, 10.62, -2.952], [2.124, 2.124, -2.952], [2.124, 6.372, -2.952], [0.0, 6.372, -1.5], [-4.247, 6.372, -1.5], [-4.247, 10.62, -1.5], [0.0, 2.124, -1.5], [0.0, 8.496, -0.047], [-4.247, 8.496, -0.047], [0.0, 0.0, -0.047], [0.0, 4.248, -0.047], [-2.124, 8.496, 1.5], [-6.371, 8.496, 1.5], [2.124, 4.248, 1.5], [-2.124, 4.248, 1.5], [-2.124, 6.372, 3.048], [-2.124, 10.62, 3.048], [2.124, 2.124, 3.048], [2.124, 6.372, 3.048], [0.0, 6.372, 4.501], [-4.247, 6.372, 4.501], [-4.247, 10.62, 4.501], [0.0, 2.124, 4.501], [0.0, 8.496, 5.954], [-4.247, 8.496, 5.954], [0.0, 0.0, 5.954], [0.0, 4.248, 5.954], [-2.124, 8.496, 7.501], [-6.371, 8.496, 7.501], [2.124, 4.248, 7.501], [-2.124, 4.248, 7.501], [-2.135, 6.37, 9.032], [-2.185, 10.632, 9.029], [2.126, 2.134, 9.054], [2.173, 6.353, 9.044], [-4.296, 6.429, 10.46], [0.02, 6.286, 10.468], [-4.262, 10.77, 10.552], [0.031, 1.987, 10.557], [-0.074, 8.483, 11.769], [-4.484, 8.582, 11.861], [0.088, 4.152, 11.909], [-8.283, 8.507, 12.296], [-2.192, 8.563, 13.283], [-2.222, 4.057, 13.297], [1.072, 3.324, 14.443], [-5.601, 9.532, 14.315], [-2.164, 6.312, 14.622], [-0.103, 0.059, 15.329], [-1.563, 9.824, 15.659], [-2.848, 2.915, 15.747], [-0.361, 2.454, 16.578], [-4.079, 10.344, 16.434], [-6.158, 8.137, 16.472], [1.756, 4.618, 16.614], [-1.075, 7.366, 16.769], [-3.356, 5.385, 16.77], [-3.66, 7.933, 17.558], [2.05, 2.09, 17.715], [-0.757, 4.868, 17.801], [-7.172, 7.035, 18.752], [-1.439, 1.404, 18.919], [-4.214, 4.161, 19.023], [1.043, 0.974, 19.954], [-1.77, 3.822, 20.115], [-4.661, 6.726, 19.753], [3.172, 3.121, 19.914], [0.342, 5.946, 20.094], [-2.519, 8.808, 19.827], [-4.944, 9.152, 21.02], [0.732, 3.437, 21.018], [-2.227, 6.366, 21.005], [-0.044, -0.116, 22.185], [-2.975, 2.917, 22.382], [-5.746, 5.72, 22.019]]}, "structure_relaxed_in_r2scan": {"lattice_angstrom": [[4.247, 4.248, 0.0], [-8.495, 8.496, 0.0], [-1.69, 2.522, 39.433]], "species": ["Ir", "Ir", "Ir", "Ir", "Ir", "Ir", "P", "Sn", "Sn", "P", "Sn", "Sn", "P", "In", "In", "In", "In", "As", "As", "As", "As", "In", "In", "In", "In", "P", "P", "P", "P", "In", "In", "In", "In", "As", "As", "As", "As", "In", "In", "In", "In", "P", "P", "P", "P", "In", "In", "In", "In", "As", "As", "As", "As", "In", "In", "In", "In", "P", "P", "P", "P", "In", "In", "In", "In", "As", "As", "As", "As", "In", "In", "In", "In", "P", "P", "P", "P", "In", "In", "In", "In", "As", "As", "Sn", "Sn", "Sn", "Sn", "Sn", "Sn", "Ir", "Ir", "Ir", "Ir", "Ir", "Ir", "Sn", "Sn", "Sn", "Sn", "Sn", "Sn", "Ir", "Ir", "Ir", "Ir", "Ir", "Ir", "Sn", "Sn", "Sn", "Sn", "Sn", "Sn"], "cartesian_positions_angstrom": [[-7.212, 8.386, -16.235], [-5.112, 10.612, -16.206], [0.347, 5.074, -16.109], [-1.79, 3.126, -16.046], [-4.098, 5.602, -16.005], [-2.112, 7.614, -15.94], [-1.882, 5.346, -15.452], [0.814, 2.426, -15.369], [-4.73, 8.115, -15.175], [-1.442, 9.234, -14.401], [-3.494, 11.046, -14.139], [1.279, 6.178, -13.827], [-0.43, 2.024, -13.15], [-4.236, 8.498, -12.276], [-0.038, 8.255, -12.332], [0.055, 4.253, -12.0], [-8.424, 8.409, -11.829], [-2.112, 8.459, -10.635], [-2.198, 4.364, -10.589], [-6.212, 8.489, -10.47], [2.139, 4.186, -10.383], [-2.135, 6.409, -8.961], [-2.107, 10.563, -8.986], [2.123, 2.078, -8.889], [2.128, 6.45, -9.004], [0.0, 6.372, -7.501], [-4.247, 6.372, -7.501], [-4.247, 10.62, -7.501], [0.0, 2.124, -7.501], [0.0, 8.496, -6.048], [-4.247, 8.496, -6.048], [0.0, 0.0, -6.048], [0.0, 4.248, -6.048], [-2.124, 8.496, -4.501], [-6.371, 8.496, -4.501], [2.124, 4.248, -4.501], [-2.124, 4.248, -4.501], [-2.124, 6.372, -2.952], [-2.124, 10.62, -2.952], [2.124, 2.124, -2.952], [2.124, 6.372, -2.952], [0.0, 6.372, -1.5], [-4.247, 6.372, -1.5], [-4.247, 10.62, -1.5], [0.0, 2.124, -1.5], [0.0, 8.496, -0.047], [-4.247, 8.496, -0.047], [0.0, 0.0, -0.047], [0.0, 4.248, -0.047], [-2.124, 8.496, 1.5], [-6.371, 8.496, 1.5], [2.124, 4.248, 1.5], [-2.124, 4.248, 1.5], [-2.124, 6.372, 3.048], [-2.124, 10.62, 3.048], [2.124, 2.124, 3.048], [2.124, 6.372, 3.048], [0.0, 6.372, 4.501], [-4.247, 6.372, 4.501], [-4.247, 10.62, 4.501], [0.0, 2.124, 4.501], [0.0, 8.496, 5.954], [-4.247, 8.496, 5.954], [0.0, 0.0, 5.954], [0.0, 4.248, 5.954], [-2.124, 8.496, 7.501], [-6.371, 8.496, 7.501], [2.124, 4.248, 7.501], [-2.124, 4.248, 7.501], [-2.136, 6.37, 9.037], [-2.196, 10.629, 9.048], [2.127, 2.131, 9.069], [2.176, 6.359, 9.054], [-4.29, 6.425, 10.455], [0.01, 6.303, 10.457], [-4.269, 10.748, 10.567], [0.024, 2.03, 10.55], [-0.036, 8.487, 11.778], [-4.461, 8.553, 11.891], [0.125, 4.193, 11.928], [-8.423, 8.537, 12.325], [-2.163, 8.563, 13.279], [-2.188, 4.055, 13.324], [1.101, 3.294, 14.45], [-5.614, 9.526, 14.307], [-2.177, 6.318, 14.647], [-0.102, 0.087, 15.409], [-1.558, 9.826, 15.638], [-2.873, 2.936, 15.774], [-0.381, 2.502, 16.616], [-4.081, 10.342, 16.397], [-6.143, 8.12, 16.468], [1.723, 4.653, 16.618], [-1.098, 7.384, 16.803], [-3.386, 5.405, 16.768], [-3.664, 7.964, 17.546], [2.054, 2.084, 17.693], [-0.786, 4.885, 17.826], [-7.163, 7.008, 18.719], [-1.448, 1.4, 18.915], [-4.149, 4.132, 19.035], [1.06, 0.954, 19.928], [-1.734, 3.803, 20.156], [-4.649, 6.698, 19.712], [3.203, 3.114, 19.887], [0.344, 5.943, 20.147], [-2.475, 8.781, 19.812], [-4.915, 9.138, 20.998], [0.781, 3.414, 21.001], [-2.251, 6.339, 20.994], [-0.045, -0.116, 22.165], [-2.972, 2.954, 22.399], [-5.756, 5.752, 21.984]]}}], "notes_on_the_results": {"notes": ["at electron barriers under 0.10 eV the Fermi level is inside r²SCAN's own conduction band, whose electrons may hold the barrier up", "in 1 of its 2 cells the two crystals have mixed, so the interface isn't abrupt: the barrier there is that of the mixed layer found, and not of the contact's own crystal and face, and the interface energy includes the heat of that reaction, as far as this thin cell and short search let it go", "the search could add or remove atoms at the chemical potentials given, as if from a reservoir, and the interface energy includes what that gained; had the two crystals been their only source, with pure elements left over or the alloy's proportions shifted, the same cells would give 0.99 J/m², or less if those elements reacted in turn", "along (001) this ordered alloy is a stack of pure planes, and the search tried only three of each face's four endings, so which parent compound's layer meets the contact, and a surplus of up to a plane, may come from that limit or from only a slight preference"]}, "run_times": ["structure search with the learned potential PET-MAD, 2 runs (113 to 194 atoms): 620 to 1,361 s each on 16 vCPUs (AMD EPYC).", "r²SCAN relaxation in our DFT code (194 atoms): 221 s on 60 vCPUs (Intel Xeon).", "r²SCAN single point in our DFT code (194 atoms): 533 s on 60 vCPUs (Intel Xeon).", "r²SCAN relaxation in our DFT code (113 atoms): 142 s on 16 vCPUs (Intel Xeon).", "r²SCAN single point in our DFT code (113 atoms): 101 s on 16 vCPUs (Intel Xeon)."]}